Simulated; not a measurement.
{"formula": "Sr3O2I2", "space_group": "C2/m", "property": "electric field gradients and quadrupole couplings", "method": {"name": "r²SCAN+rVV10", "program": "dft", "known_error": "In our tests on 74 crystals, 83 quadrupole couplings of various elements lay typically 10% from the measured ones, and within 25% four times in five, though small ones can be far off."}, "notes": ["The gradients are for atoms at rest. Vzz is the tensor's principal value of largest size. A coupling is the size of eQVzz/h, for the isotope's tabulated quadrupole moment Q (Stone, IAEA, INDC(NDS)-0833, 2021). A site's number counts its element's sites in the structure's order.", "Spin–orbit coupling is left out, which can move the gradients at and beside I. In our tests it moved some heavy elements' by next to nothing, and Bi's in Bi₂Se₃ by over half.", "The remaining notes are on the crystal's structure and ground state.", "The gap in r²SCAN+rVV10 is typically 20 to 30% too narrow, by our tests."], "caution": "Some of these results are doubtful; see the notes after them.", "values": {"sites": {"Sr1": {"Vzz_1e21_V_per_m2": -24.5, "asymmetry": 0.2, "isotope": "87Sr", "quadrupole_coupling_size_MHz": 181, "highest_NQR_line_MHz": 30.0}, "Sr2": {"Vzz_1e21_V_per_m2": 9.31, "asymmetry": 0.94, "isotope": "87Sr", "quadrupole_coupling_size_MHz": 68.7, "highest_NQR_line_MHz": 10.6}, "O": {"Vzz_1e21_V_per_m2": -1.45, "asymmetry": 0.15, "isotope": "17O", "quadrupole_coupling_size_MHz": 0.896, "highest_NQR_line_MHz": 0.268}, "I": {"Vzz_1e21_V_per_m2": 7.83, "asymmetry": 0.27, "Vzz_axis": "at 40° to its shortest bond (to Sr)", "isotope": "127I", "quadrupole_coupling_size_MHz": 130, "highest_NQR_line_MHz": 38.5}}}, "structure": {"cell": {"a": 13.587, "b": 4.154, "c": 8.41, "beta": 124.62}, "sites": [["Sr", "2a", 0, 0, 0], ["Sr", "4i", 0.1991, 0, 0.7935], ["O", "4i", 0.1949, 0, 0.0732], ["I", "4i", 0.4224, 0, 0.6408]], "relaxed_in": "r²SCAN+rVV10", "starting_structure": "a calculated one from the Alexandria database"}, "ground_state": {"method": "r²SCAN+rVV10", "program": "dft", "energy_above_hull_meV_per_atom": 48, "magnetic_order": "none"}, "notes_on_the_results": {"notes": ["By Löwdin's projections, I's p orbital along the axis of Vzz holds 1.73 electrons, and the two across it 1.78 each on average. These counts move charge from anions to cations, so they compare only between sites with like neighbours, and to about 0.03 electron. In our tests an imbalance of under 0.2 electron followed the gradient poorly.", "Where the asymmetry is near 1, Vzz's sign and axis say little."]}, "run_times": {"this_property": ["r²SCAN+rVV10 single point with electric field gradients (7 atoms, 225 k-points): 25 s on 4 vCPUs (Intel Xeon).", "r²SCAN+rVV10 single point (7 atoms, 225 k-points): 36 s on 4 vCPUs (Intel Xeon).", "Together these used 4.1 vCPU-minutes."]}}